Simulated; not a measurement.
{"series": "A lone P atom going under conductors' faces", "what_changes": "the face", "about": "These values are gathered from the members' own records, and the series may have further members that aren't given here. A pair of members is compared in the methods that have both. The methods disagree on it if two put it in opposite orders, each by more than any stated margin, and it's otherwise too close to tell if one is within that margin. Signs are counted likewise. A percentage is null where the mean size is within the margin. Agreement between methods doesn't show that they're right.", "quantities": [{"quantity": "the deep state's energy over that on the face, in eV", "methods_and_checks": ["Plane-wave PAW DFT in VASP 6.6.1, with its usual datasets at 450 eV. rev-vdW-DF2 made the structures, from the proposals of the learned potential PET-MAD. RPBE, BEEF-vdW and r²SCAN+rVV10 are single points on those, with all lengths scaled to each one's own lattice. The face is an ideal one, in a small cell with no other defect, and energies are electronic unless they say otherwise. The shallow zone is the first 2 to 3 Å under the face, and the deep one the next as many. The values are for one atom going under, while any others stay on the face. Our check against measurements, mostly quoted ones, had only lone atoms in pure metals, with no halogen and only two on a lattice site. It added the interstitials' zero-point energies. For the deepest H's energy against the enthalpy of solution in the bulk, in 14 cases (H), rev-vdW-DF2 was off by a mean 0.11 eV (24% of their mean size), and by 21% in the changes between them, which met our mark. The first figure is 42% in RPBE, 52% in BEEF-vdW and 23% in r²SCAN+rVV10. For the face's state against the deepest, beside the enthalpy of segregation, in 15 cases (C, S, Si and H), rev-vdW-DF2 was off by a mean 0.29 eV (23% of their mean size), and by 56% in the changes between them, which missed our mark. The first figure is 25% in RPBE, 25% in BEEF-vdW and 30% in r²SCAN+rVV10. Those on a lattice site were off by 0.70 eV (50%) and 0.75 eV (79%), against measurements that we had marked beforehand as weak. For the barriers against measured ones, most of which are of diffusion in the bulk and were set beside the inner hop's, in 15 cases (C, H, N and O), rev-vdW-DF2 was off by a mean 0.24 eV (18% of their mean size), and by 34% in the changes between them, which missed our mark. The first figure is 17% in RPBE, 19% in BEEF-vdW and 19% in r²SCAN+rVV10."], "members": [{"member": "Al(111)", "note": "The deep state has one of the film's atoms 1.4 Å off its site, so its energy includes that rearrangement. The deep state isn't the lowest that was found. A structure with one of the film's atoms moved by over 1.5 Å lies 0.25 eV lower, in rev-vdW-DF2 on the structures' mesh, and such structures weren't sought for themselves. ", "rev-vdW-DF2": 1.9, "RPBE": 2.22, "BEEF-vdW": 2.31, "r²SCAN+rVV10": 2.59}, {"member": "Al₃Sc(111)", "note": "The shallow state has one of the film's atoms 1.4 Å off its site, so its energy includes that rearrangement. The shallow state isn't the lowest that was found. A structure with one of the film's atoms moved by over 1.5 Å lies 1.15 eV lower, in rev-vdW-DF2 on the structures' mesh, and such structures weren't sought for themselves. The deep state has one of the film's atoms 1.2 Å off its site, so its energy includes that rearrangement. The deep state isn't the lowest that was found. A structure with one of the film's atoms moved by over 1.5 Å lies 1.47 eV lower, in rev-vdW-DF2 on the structures' mesh, and such structures weren't sought for themselves.", "rev-vdW-DF2": 2.33, "RPBE": 2.37, "BEEF-vdW": 2.52, "r²SCAN+rVV10": 2.62}, {"member": "Al₃Ta(110)", "note": "The deep state isn't the lowest that was found. A structure with one of the film's atoms moved by over 1.5 Å lies 2.95 eV lower, in rev-vdW-DF2 on the structures' mesh, and such structures weren't sought for themselves.", "rev-vdW-DF2": 4.28, "RPBE": 4.35, "BEEF-vdW": 4.54, "r²SCAN+rVV10": 4.76}, {"member": "Al₃Ti(110)", "note": "The shallow state has one of the film's atoms 1.4 Å off its site, so its energy includes that rearrangement. The shallow state isn't the lowest that was found. A structure with one of the film's atoms moved by over 1.5 Å lies 1.63 eV lower, in rev-vdW-DF2 on the structures' mesh, and such structures weren't sought for themselves. The deep state isn't the lowest that was found. A structure with one of the film's atoms moved by over 1.5 Å lies 1.60 eV lower, in rev-vdW-DF2 on the structures' mesh, and such structures weren't sought for themselves.", "rev-vdW-DF2": 2.0, "RPBE": 2.16, "BEEF-vdW": 2.15, "r²SCAN+rVV10": 2.04}, {"member": "C49-TiSi₂(021)", "note": "The shallow state has one of the film's atoms 1.3 Å off its site, so its energy includes that rearrangement. The shallow state isn't the lowest that was found. A structure with one of the film's atoms moved by over 1.5 Å lies 2.26 eV lower, in rev-vdW-DF2 on the structures' mesh, and such structures weren't sought for themselves. The deep state isn't the lowest that was found. A structure with one of the film's atoms moved by over 1.5 Å lies 3.29 eV lower, in rev-vdW-DF2 on the structures' mesh, and such structures weren't sought for themselves. The top before the deep state has a minimum on its inner side that lies 0.10 eV under that side's state, so the barrier from there is that much higher. The top before the deep state is mainly a motion of other atoms than the one that goes in, so its prefactors are rough.", "rev-vdW-DF2": 5.48, "RPBE": 5.55, "BEEF-vdW": 5.71, "r²SCAN+rVV10": 6.01}, {"member": "C54-TiSi₂(111)", "note": "The shallow state has one of the film's atoms 1.4 Å off its site, so its energy includes that rearrangement. The shallow state isn't the lowest that was found. A structure with one of the film's atoms moved by over 1.5 Å lies 1.49 eV lower, in rev-vdW-DF2 on the structures' mesh, and such structures weren't sought for themselves. The deep state isn't the lowest that was found. A structure with one of the film's atoms moved by over 1.5 Å lies 2.64 eV lower, in rev-vdW-DF2 on the structures' mesh, and such structures weren't sought for themselves. The top before the deep state is mainly a motion of other atoms than the one that goes in, so its prefactors are rough.", "rev-vdW-DF2": 3.28, "RPBE": 3.35, "BEEF-vdW": 3.4, "r²SCAN+rVV10": 3.41}, {"member": "C54-TiSi₂(131)", "note": "The shallow state has one of the film's atoms 1.5 Å off its site, so its energy includes that rearrangement. The shallow state isn't the lowest that was found. A structure with one of the film's atoms moved by over 1.5 Å lies 3.29 eV lower, in rev-vdW-DF2 on the structures' mesh, and such structures weren't sought for themselves. The deep state isn't the lowest that was found. A structure with one of the film's atoms moved by over 1.5 Å lies 3.76 eV lower, in rev-vdW-DF2 on the structures' mesh, and such structures weren't sought for themselves.", "rev-vdW-DF2": 4.06, "RPBE": 4.1, "BEEF-vdW": 4.29, "r²SCAN+rVV10": 4.39}, {"member": "CoSi₂(110)", "rev-vdW-DF2": 3.21, "RPBE": 3.22, "BEEF-vdW": 3.15, "r²SCAN+rVV10": 3.7}, {"member": "CoSi₂(111)", "note": "The shallow state isn't the lowest that was found. A structure with one of the film's atoms moved by over 1.5 Å lies 2.60 eV lower, in rev-vdW-DF2 on the structures' mesh, and such structures weren't sought for themselves. The deep state isn't the lowest that was found. A structure with one of the film's atoms moved by over 1.5 Å lies 1.82 eV lower, in rev-vdW-DF2 on the structures' mesh, and such structures weren't sought for themselves. The top before the deep state has a whole plane of the film shifted sideways by 0.3 Å, so its energy may depend on the slab's size. The top before the deep state has a minimum on its outer side that lies 0.09 eV under that side's state, so the barrier from there is that much higher.", "rev-vdW-DF2": 3.17, "RPBE": 3.11, "BEEF-vdW": 3.08, "r²SCAN+rVV10": 3.57}, {"member": "Cu(100)", "rev-vdW-DF2": 3.01, "RPBE": 2.75, "BEEF-vdW": 2.67, "r²SCAN+rVV10": 3.47}, {"member": "Ir(111)", "note": "The deep state has one of the film's atoms 1.5 Å off its site, so its energy includes that rearrangement. The top before the deep state has a minimum on its inner side that lies 0.08 eV under that side's state, so the barrier from there is that much higher.", "rev-vdW-DF2": 4.93, "RPBE": 4.63, "BEEF-vdW": 4.52, "r²SCAN+rVV10": 5.09}, {"member": "Ir(211)", "note": "The shallow state has one of the film's atoms 1.4 Å off its site, so its energy includes that rearrangement. The shallow state isn't the lowest that was found. A structure with one of the film's atoms moved by over 1.5 Å lies 0.16 eV lower, in rev-vdW-DF2 on the structures' mesh, and such structures weren't sought for themselves. The deep state isn't the lowest that was found. A structure with one of the film's atoms moved by over 1.5 Å lies 1.15 eV lower, in rev-vdW-DF2 on the structures' mesh, and such structures weren't sought for themselves.", "rev-vdW-DF2": 5.6, "RPBE": 5.17, "BEEF-vdW": 5.07, "r²SCAN+rVV10": 5.79}, {"member": "IrAl(110)", "note": "The deep state has a whole plane of the film shifted sideways by 0.4 Å, so its energy may depend on the slab's size. The deep state isn't the lowest that was found. A structure with one of the film's atoms moved by over 1.5 Å lies 0.49 eV lower, in rev-vdW-DF2 on the structures' mesh, and such structures weren't sought for themselves. The top before the deep state has a whole plane of the film shifted sideways by 0.4 Å, so its energy may depend on the slab's size. The top before the deep state may be too high, as another route couldn't be settled in DFT. Its proposed saddle didn't converge. The top before the deep state has a minimum on its inner side that lies 0.11 eV under that side's state, so the barrier from there is that much higher. The top before the deep state is mainly a motion of other atoms than the one that goes in, so its prefactors are rough.", "rev-vdW-DF2": 5.97, "RPBE": 5.9, "BEEF-vdW": 5.88, "r²SCAN+rVV10": 6.77}, {"member": "IrSi(011)", "note": "The shallow state has one of the film's atoms 1.4 Å off its site, so its energy includes that rearrangement. The shallow state isn't the lowest that was found. A structure with one of the film's atoms moved by over 1.5 Å lies 1.76 eV lower, in rev-vdW-DF2 on the structures' mesh, and such structures weren't sought for themselves. The deep state has a whole plane of the film shifted sideways by 0.4 Å, so its energy may depend on the slab's size. The deep state has a close rival in its zone, which is 0.04 eV lower in rev-vdW-DF2 on the structures' mesh. The top before the shallow state may be too high, as another route couldn't be settled in DFT. Its proposed saddle didn't converge. The top before the deep state has a whole plane of the film shifted sideways by 0.4 Å, so its energy may depend on the slab's size.", "rev-vdW-DF2": 2.81, "RPBE": 2.66, "BEEF-vdW": 2.79, "r²SCAN+rVV10": 2.89}, {"member": "MnP-type RhSi(011)", "note": "The deep state has a whole plane of the film shifted sideways by 0.5 Å, so its energy may depend on the slab's size. The deep state isn't the lowest that was found. A structure with one of the film's atoms moved by over 1.5 Å lies 0.68 eV lower, in rev-vdW-DF2 on the structures' mesh, and such structures weren't sought for themselves.", "rev-vdW-DF2": 3.0, "RPBE": 3.0, "BEEF-vdW": 3.11, "r²SCAN+rVV10": 3.24}, {"member": "Mo(100)", "rev-vdW-DF2": 6.47, "RPBE": 6.22, "BEEF-vdW": 6.28, "r²SCAN+rVV10": 6.66}, {"member": "Mo(110)", "note": "The shallow state isn't the lowest that was found. A structure with one of the film's atoms moved by over 1.5 Å lies 3.02 eV lower, in rev-vdW-DF2 on the structures' mesh, and such structures weren't sought for themselves. The deep state isn't the lowest that was found. A structure with whole planes of the film slid sideways lies 2.24 eV lower, in rev-vdW-DF2 on the structures' mesh, and such structures weren't sought for themselves.", "rev-vdW-DF2": 6.37, "RPBE": 6.16, "BEEF-vdW": 6.18, "r²SCAN+rVV10": 6.66}, {"member": "Mo(111)", "note": "The deep state may be a magnet, as its test with spin gave no usable energy. The deep state isn't the lowest that was found. A structure with one of the film's atoms moved by over 1.5 Å lies 1.40 eV lower, in rev-vdW-DF2 on the structures' mesh, and such structures weren't sought for themselves. The top before the deep state may be a magnet, as its test with spin gave no usable energy.", "rev-vdW-DF2": 5.66, "RPBE": 5.42, "BEEF-vdW": 5.48, "r²SCAN+rVV10": 5.98}, {"member": "Nb(110)", "rev-vdW-DF2": 2.07, "RPBE": 2.0, "BEEF-vdW": 2.06, "r²SCAN+rVV10": 1.97}, {"member": "NbSi₂(10-12)", "note": "The shallow state has one of the film's atoms 1.5 Å off its site, so its energy includes that rearrangement. The shallow state isn't the lowest that was found. A structure with one of the film's atoms moved by over 1.5 Å lies 2.60 eV lower, in rev-vdW-DF2 on the structures' mesh, and such structures weren't sought for themselves. The deep state isn't the lowest that was found. A structure with one of the film's atoms moved by over 1.5 Å lies 2.88 eV lower, in rev-vdW-DF2 on the structures' mesh, and such structures weren't sought for themselves.", "rev-vdW-DF2": 3.81, "RPBE": 3.84, "BEEF-vdW": 3.84, "r²SCAN+rVV10": 3.84}, {"member": "Ni(100)", "rev-vdW-DF2": 3.45, "RPBE": 3.18, "BEEF-vdW": 3.19, "r²SCAN+rVV10": 3.97}, {"member": "NiSi(111)", "note": "The shallow state isn't the lowest that was found. A structure with one of the film's atoms moved by over 1.5 Å lies 2.78 eV lower, in rev-vdW-DF2 on the structures' mesh, and such structures weren't sought for themselves. The deep state isn't the lowest that was found. A structure with one of the film's atoms moved by over 1.5 Å lies 3.78 eV lower, in rev-vdW-DF2 on the structures' mesh, and such structures weren't sought for themselves.", "rev-vdW-DF2": 4.49, "RPBE": 4.28, "BEEF-vdW": 4.28, "r²SCAN+rVV10": 4.81}, {"member": "Pd(100)", "note": "The shallow state has one of the film's atoms 1.3 Å off its site, so its energy includes that rearrangement. The shallow state isn't the lowest that was found. A structure with one of the film's atoms moved by over 1.5 Å lies 0.19 eV lower, in rev-vdW-DF2 on the structures' mesh, and such structures weren't sought for themselves.", "rev-vdW-DF2": 1.59, "RPBE": 1.21, "BEEF-vdW": 1.07, "r²SCAN+rVV10": 1.6}, {"member": "Pd(111)", "rev-vdW-DF2": 0.86, "RPBE": 0.39, "BEEF-vdW": 0.28, "r²SCAN+rVV10": 0.71}, {"member": "Pt(111)", "note": "The deep state has a whole plane of the film shifted sideways by 0.4 Å, so its energy may depend on the slab's size. ", "rev-vdW-DF2": 2.55, "RPBE": 2.23, "BEEF-vdW": 2.13, "r²SCAN+rVV10": 2.54}, {"member": "PtSi(011)", "note": "The shallow state isn't the lowest that was found. A structure with one of the film's atoms moved by over 1.5 Å lies 1.19 eV lower, in rev-vdW-DF2 on the structures' mesh, and such structures weren't sought for themselves. The deep state isn't the lowest that was found. A structure with one of the film's atoms moved by over 1.5 Å lies 0.51 eV lower, in rev-vdW-DF2 on the structures' mesh, and such structures weren't sought for themselves.", "rev-vdW-DF2": 3.15, "RPBE": 3.15, "BEEF-vdW": 3.17, "r²SCAN+rVV10": 3.55}, {"member": "Rh(100)", "note": "The deep state has one of the film's atoms 1.3 Å off its site, so its energy includes that rearrangement.", "rev-vdW-DF2": 3.13, "RPBE": 2.75, "BEEF-vdW": 2.74, "r²SCAN+rVV10": 3.15}, {"member": "Rh(110)", "note": "The deep state isn't the lowest that was found. A structure with one of the film's atoms moved by over 1.5 Å lies 0.78 eV lower, in rev-vdW-DF2 on the structures' mesh, and such structures weren't sought for themselves.", "rev-vdW-DF2": 3.66, "RPBE": 3.09, "BEEF-vdW": 3.02, "r²SCAN+rVV10": 3.65}, {"member": "Rh(111)", "rev-vdW-DF2": 3.05, "RPBE": 2.6, "BEEF-vdW": 2.52, "r²SCAN+rVV10": 3.06}, {"member": "Rh(211)", "note": "The deep state has one of the film's atoms 1.5 Å off its site, so its energy includes that rearrangement. The deep state isn't the lowest that was found. A structure with one of the film's atoms moved by over 1.5 Å lies 0.45 eV lower, in rev-vdW-DF2 on the structures' mesh, and such structures weren't sought for themselves. The top before the deep state may be too high, as another route couldn't be settled in DFT. The search hadn't ended after 100 DFT calculations.", "rev-vdW-DF2": 3.37, "RPBE": 3.02, "BEEF-vdW": 3.0, "r²SCAN+rVV10": 3.44}, {"member": "Ru(10-10)", "note": "The deep state isn't the lowest that was found. A structure with one of the film's atoms moved by over 1.5 Å lies 1.64 eV lower, in rev-vdW-DF2 on the structures' mesh, and such structures weren't sought for themselves.", "rev-vdW-DF2": 5.61, "RPBE": 5.21, "BEEF-vdW": 5.11, "r²SCAN+rVV10": 5.76}, {"member": "Ru(10-11)", "note": "The deep state isn't the lowest that was found. A structure with one of the film's atoms moved by over 1.5 Å lies 1.81 eV lower, in rev-vdW-DF2 on the structures' mesh, and such structures weren't sought for themselves.", "rev-vdW-DF2": 5.8, "RPBE": 5.41, "BEEF-vdW": 5.31, "r²SCAN+rVV10": 5.96}, {"member": "Ru(10-15)", "note": "The deep state isn't the lowest that was found. A structure with one of the film's atoms moved by over 1.5 Å lies 2.81 eV lower, in rev-vdW-DF2 on the structures' mesh, and such structures weren't sought for themselves. The top before the deep state isn't on PET-MAD's lowest route, which gave none in DFT, so it may be too high. Its highest saddle lay under one of the two states. The top before the deep state may be too high, as another route couldn't be settled in DFT. The search hadn't ended after 77 DFT calculations.", "rev-vdW-DF2": 6.34, "RPBE": 5.87, "BEEF-vdW": 5.76, "r²SCAN+rVV10": 6.51}, {"member": "RuAl(100)", "note": "The deep state isn't the lowest that was found. A structure with one of the film's atoms moved by over 1.5 Å lies 1.42 eV lower, in rev-vdW-DF2 on the structures' mesh, and such structures weren't sought for themselves.", "rev-vdW-DF2": 4.05, "RPBE": 3.94, "BEEF-vdW": 4.07, "r²SCAN+rVV10": 4.24}, {"member": "ScSi(010)", "note": "The top before the deep state may be a magnet, as its test with spin gave no usable energy.", "rev-vdW-DF2": 2.9, "RPBE": 2.96, "BEEF-vdW": 3.06, "r²SCAN+rVV10": 3.18}, {"member": "TaSi₂(10-12)", "note": "The shallow state has one of the film's atoms 1.4 Å off its site, so its energy includes that rearrangement. The shallow state isn't the lowest that was found. A structure with one of the film's atoms moved by over 1.5 Å lies 2.95 eV lower, in rev-vdW-DF2 on the structures' mesh, and such structures weren't sought for themselves. The deep state isn't the lowest that was found. A structure with one of the film's atoms moved by over 1.5 Å lies 4.07 eV lower, in rev-vdW-DF2 on the structures' mesh, and such structures weren't sought for themselves. The top before the shallow state is mainly a motion of other atoms than the one that goes in, so its prefactors are rough. The top before the deep state isn't on PET-MAD's lowest route, which gave none in DFT, so it may be too high. Its highest saddle lay under one of the two states. The top before the deep state is mainly a motion of other atoms than the one that goes in, so its prefactors are rough.", "rev-vdW-DF2": 5.06, "RPBE": 5.11, "BEEF-vdW": 5.18, "r²SCAN+rVV10": 5.39}, {"member": "Ti(0001)", "note": "The clean slab is 0.02 eV lower with spin in rev-vdW-DF2, with a moment of 5.1 μB. Every method's energy includes that gain, and the structure wasn't relaxed with it. The deep state has a whole plane of the film shifted sideways by 0.3 Å, so its energy may depend on the slab's size.", "rev-vdW-DF2": 0.53, "RPBE": 0.76, "BEEF-vdW": 0.72, "r²SCAN+rVV10": 0.71}, {"member": "TiN(100)", "note": "The deep state isn't the lowest that was found. A structure with one of the film's atoms moved by over 1.5 Å lies 1.84 eV lower, in rev-vdW-DF2 on the structures' mesh, and such structures weren't sought for themselves.", "rev-vdW-DF2": 8.89, "RPBE": 8.31, "BEEF-vdW": 8.4, "r²SCAN+rVV10": 9.27}, {"member": "TiSi(210)", "note": "The shallow state isn't the lowest that was found. A structure with one of the film's atoms moved by over 1.5 Å lies 2.29 eV lower, in rev-vdW-DF2 on the structures' mesh, and such structures weren't sought for themselves. The deep state isn't the lowest that was found. A structure with one of the film's atoms moved by over 1.5 Å lies 2.65 eV lower, in rev-vdW-DF2 on the structures' mesh, and such structures weren't sought for themselves. The top before the shallow state may be too high, as another route couldn't be settled in DFT. Its proposed saddle didn't converge.", "rev-vdW-DF2": 3.11, "RPBE": 3.13, "BEEF-vdW": 3.2, "r²SCAN+rVV10": 3.33}, {"member": "Ti₅Si₃(0001)", "rev-vdW-DF2": -0.6, "RPBE": -0.32, "BEEF-vdW": -0.41, "r²SCAN+rVV10": -0.46}, {"member": "W(100)", "note": "The deep state isn't the lowest that was found. A structure with one of the film's atoms moved by over 1.5 Å lies 3.17 eV lower, in rev-vdW-DF2 on the structures' mesh, and such structures weren't sought for themselves.", "rev-vdW-DF2": 8.16, "RPBE": 8.01, "BEEF-vdW": 8.15, "r²SCAN+rVV10": 8.65}, {"member": "W(110)", "rev-vdW-DF2": 8.4, "RPBE": 8.23, "BEEF-vdW": 8.36, "r²SCAN+rVV10": 8.82}, {"member": "hexagonal MoSi₂(10-11)", "note": "The shallow state has one of the film's atoms 1.4 Å off its site, so its energy includes that rearrangement. The shallow state isn't the lowest that was found. A structure with one of the film's atoms moved by over 1.5 Å lies 3.21 eV lower, in rev-vdW-DF2 on the structures' mesh, and such structures weren't sought for themselves. The deep state isn't the lowest that was found. A structure with one of the film's atoms moved by over 1.5 Å lies 4.43 eV lower, in rev-vdW-DF2 on the structures' mesh, and such structures weren't sought for themselves.", "rev-vdW-DF2": 5.52, "RPBE": 5.48, "BEEF-vdW": 5.54, "r²SCAN+rVV10": 5.68}, {"member": "tetragonal MoSi₂(110)", "note": "The deep state isn't the lowest that was found. A structure with one of the film's atoms moved by over 1.5 Å lies 5.36 eV lower, in rev-vdW-DF2 on the structures' mesh, and such structures weren't sought for themselves. The top before the deep state isn't on PET-MAD's lowest route, which gave none in DFT, so it may be too high. Its highest saddle lay under one of the two states.", "rev-vdW-DF2": 6.6, "RPBE": 6.77, "BEEF-vdW": 6.97, "r²SCAN+rVV10": 7.48}, {"member": "tetragonal MoSi₂(112)", "note": "The shallow state has one of the film's atoms 1.2 Å off its site, so its energy includes that rearrangement. The shallow state isn't the lowest that was found. A structure with one of the film's atoms moved by over 1.5 Å lies 3.34 eV lower, in rev-vdW-DF2 on the structures' mesh, and such structures weren't sought for themselves. The deep state isn't the lowest that was found. A structure with one of the film's atoms moved by over 1.5 Å lies 4.89 eV lower, in rev-vdW-DF2 on the structures' mesh, and such structures weren't sought for themselves.", "rev-vdW-DF2": 5.72, "RPBE": 5.82, "BEEF-vdW": 5.93, "r²SCAN+rVV10": 6.42}, {"member": "tetragonal WSi₂(112)", "note": "The shallow state has one of the film's atoms 1.2 Å off its site, so its energy includes that rearrangement. The shallow state isn't the lowest that was found. A structure with one of the film's atoms moved by over 1.5 Å lies 3.39 eV lower, in rev-vdW-DF2 on the structures' mesh, and such structures weren't sought for themselves. The deep state isn't the lowest that was found. A structure with one of the film's atoms moved by over 1.5 Å lies 5.39 eV lower, in rev-vdW-DF2 on the structures' mesh, and such structures weren't sought for themselves. The top before the shallow state is mainly a motion of other atoms than the one that goes in, so its prefactors are rough. The top before the deep state is mainly a motion of other atoms than the one that goes in, so its prefactors are rough.", "rev-vdW-DF2": 6.41, "RPBE": 6.47, "BEEF-vdW": 6.64, "r²SCAN+rVV10": 7.08}, {"member": "γ-TiAl(110)", "note": "The deep state isn't the lowest that was found. A structure with one of the film's atoms moved by over 1.5 Å lies 1.32 eV lower, in rev-vdW-DF2 on the structures' mesh, and such structures weren't sought for themselves. The top before the deep state has a whole plane of the film shifted sideways by 0.3 Å, so its energy may depend on the slab's size.", "rev-vdW-DF2": 2.35, "RPBE": 2.38, "BEEF-vdW": 2.53, "r²SCAN+rVV10": 2.57}, {"member": "ε-TaN(10-11)", "note": "The deep state has one of the film's atoms 1.4 Å off its site, so its energy includes that rearrangement.", "rev-vdW-DF2": 8.08, "RPBE": 8.2, "BEEF-vdW": 8.2, "r²SCAN+rVV10": 8.65}], "agreement": {"margin": 0.05, "all methods": {"on_each_member's_sign": {"agree": 48, "disagree": 0}, "on_each_pair's_order": {"agree": 1032, "disagree": 56, "too_close_to_tell": 40}}, "RPBE against rev-vdW-DF2": {"on_each_member's_sign": {"agree": 48, "disagree": 0}, "on_each_pair's_order": {"agree": 1065, "disagree": 33, "too_close_to_tell": 30}, "mean_difference": -0.121, "mean_absolute_difference_as_percent_of_the_mean_size": 4.8, "mean_absolute_difference_in_changes_between_members_as_percent_of_their_mean_size": 11.1}, "BEEF-vdW against rev-vdW-DF2": {"on_each_member's_sign": {"agree": 48, "disagree": 0}, "on_each_pair's_order": {"agree": 1046, "disagree": 45, "too_close_to_tell": 37}, "mean_difference": -0.0935, "mean_absolute_difference_as_percent_of_the_mean_size": 5.8, "mean_absolute_difference_in_changes_between_members_as_percent_of_their_mean_size": 14.1}, "r²SCAN+rVV10 against rev-vdW-DF2": {"on_each_member's_sign": {"agree": 48, "disagree": 0}, "on_each_pair's_order": {"agree": 1073, "disagree": 24, "too_close_to_tell": 31}, "mean_difference": 0.282, "mean_absolute_difference_as_percent_of_the_mean_size": 6.9, "mean_absolute_difference_in_changes_between_members_as_percent_of_their_mean_size": 11.2}}}, {"quantity": "the shallow state's energy over that on the face, in eV", "methods_and_checks": ["Plane-wave PAW DFT in VASP 6.6.1, with its usual datasets at 450 eV. rev-vdW-DF2 made the structures, from the proposals of the learned potential PET-MAD. RPBE, BEEF-vdW and r²SCAN+rVV10 are single points on those, with all lengths scaled to each one's own lattice. The face is an ideal one, in a small cell with no other defect, and energies are electronic unless they say otherwise. The shallow zone is the first 2 to 3 Å under the face, and the deep one the next as many. The values are for one atom going under, while any others stay on the face. Our check against measurements, mostly quoted ones, had only lone atoms in pure metals, with no halogen and only two on a lattice site. It added the interstitials' zero-point energies. For the deepest H's energy against the enthalpy of solution in the bulk, in 14 cases (H), rev-vdW-DF2 was off by a mean 0.11 eV (24% of their mean size), and by 21% in the changes between them, which met our mark. The first figure is 42% in RPBE, 52% in BEEF-vdW and 23% in r²SCAN+rVV10. For the face's state against the deepest, beside the enthalpy of segregation, in 15 cases (C, S, Si and H), rev-vdW-DF2 was off by a mean 0.29 eV (23% of their mean size), and by 56% in the changes between them, which missed our mark. The first figure is 25% in RPBE, 25% in BEEF-vdW and 30% in r²SCAN+rVV10. Those on a lattice site were off by 0.70 eV (50%) and 0.75 eV (79%), against measurements that we had marked beforehand as weak. For the barriers against measured ones, most of which are of diffusion in the bulk and were set beside the inner hop's, in 15 cases (C, H, N and O), rev-vdW-DF2 was off by a mean 0.24 eV (18% of their mean size), and by 34% in the changes between them, which missed our mark. The first figure is 17% in RPBE, 19% in BEEF-vdW and 19% in r²SCAN+rVV10."], "members": [{"member": "Al₃Sc(111)", "note": "The shallow state has one of the film's atoms 1.4 Å off its site, so its energy includes that rearrangement. The shallow state isn't the lowest that was found. A structure with one of the film's atoms moved by over 1.5 Å lies 1.15 eV lower, in rev-vdW-DF2 on the structures' mesh, and such structures weren't sought for themselves. The deep state has one of the film's atoms 1.2 Å off its site, so its energy includes that rearrangement. The deep state isn't the lowest that was found. A structure with one of the film's atoms moved by over 1.5 Å lies 1.47 eV lower, in rev-vdW-DF2 on the structures' mesh, and such structures weren't sought for themselves.", "rev-vdW-DF2": 1.5, "RPBE": 1.59, "BEEF-vdW": 1.7, "r²SCAN+rVV10": 1.74}, {"member": "Al₃Ti(110)", "note": "The shallow state has one of the film's atoms 1.4 Å off its site, so its energy includes that rearrangement. The shallow state isn't the lowest that was found. A structure with one of the film's atoms moved by over 1.5 Å lies 1.63 eV lower, in rev-vdW-DF2 on the structures' mesh, and such structures weren't sought for themselves. The deep state isn't the lowest that was found. A structure with one of the film's atoms moved by over 1.5 Å lies 1.60 eV lower, in rev-vdW-DF2 on the structures' mesh, and such structures weren't sought for themselves.", "rev-vdW-DF2": 1.7, "RPBE": 1.86, "BEEF-vdW": 1.83, "r²SCAN+rVV10": 1.79}, {"member": "C49-TiSi₂(021)", "note": "The shallow state has one of the film's atoms 1.3 Å off its site, so its energy includes that rearrangement. The shallow state isn't the lowest that was found. A structure with one of the film's atoms moved by over 1.5 Å lies 2.26 eV lower, in rev-vdW-DF2 on the structures' mesh, and such structures weren't sought for themselves. The deep state isn't the lowest that was found. A structure with one of the film's atoms moved by over 1.5 Å lies 3.29 eV lower, in rev-vdW-DF2 on the structures' mesh, and such structures weren't sought for themselves. The top before the deep state has a minimum on its inner side that lies 0.10 eV under that side's state, so the barrier from there is that much higher. The top before the deep state is mainly a motion of other atoms than the one that goes in, so its prefactors are rough.", "rev-vdW-DF2": 3.57, "RPBE": 3.72, "BEEF-vdW": 3.78, "r²SCAN+rVV10": 3.99}, {"member": "C54-TiSi₂(111)", "note": "The shallow state has one of the film's atoms 1.4 Å off its site, so its energy includes that rearrangement. The shallow state isn't the lowest that was found. A structure with one of the film's atoms moved by over 1.5 Å lies 1.49 eV lower, in rev-vdW-DF2 on the structures' mesh, and such structures weren't sought for themselves. The deep state isn't the lowest that was found. A structure with one of the film's atoms moved by over 1.5 Å lies 2.64 eV lower, in rev-vdW-DF2 on the structures' mesh, and such structures weren't sought for themselves. The top before the deep state is mainly a motion of other atoms than the one that goes in, so its prefactors are rough.", "rev-vdW-DF2": 2.11, "RPBE": 2.22, "BEEF-vdW": 2.29, "r²SCAN+rVV10": 2.32}, {"member": "C54-TiSi₂(131)", "note": "The shallow state has one of the film's atoms 1.5 Å off its site, so its energy includes that rearrangement. The shallow state isn't the lowest that was found. A structure with one of the film's atoms moved by over 1.5 Å lies 3.29 eV lower, in rev-vdW-DF2 on the structures' mesh, and such structures weren't sought for themselves. The deep state isn't the lowest that was found. A structure with one of the film's atoms moved by over 1.5 Å lies 3.76 eV lower, in rev-vdW-DF2 on the structures' mesh, and such structures weren't sought for themselves.", "rev-vdW-DF2": 3.71, "RPBE": 3.75, "BEEF-vdW": 3.86, "r²SCAN+rVV10": 4.12}, {"member": "CoSi₂(110)", "rev-vdW-DF2": 3.32, "RPBE": 3.29, "BEEF-vdW": 3.23, "r²SCAN+rVV10": 3.77}, {"member": "CoSi₂(111)", "note": "The shallow state isn't the lowest that was found. A structure with one of the film's atoms moved by over 1.5 Å lies 2.60 eV lower, in rev-vdW-DF2 on the structures' mesh, and such structures weren't sought for themselves. The deep state isn't the lowest that was found. A structure with one of the film's atoms moved by over 1.5 Å lies 1.82 eV lower, in rev-vdW-DF2 on the structures' mesh, and such structures weren't sought for themselves. The top before the deep state has a whole plane of the film shifted sideways by 0.3 Å, so its energy may depend on the slab's size. The top before the deep state has a minimum on its outer side that lies 0.09 eV under that side's state, so the barrier from there is that much higher.", "rev-vdW-DF2": 3.12, "RPBE": 3.08, "BEEF-vdW": 3.03, "r²SCAN+rVV10": 3.51}, {"member": "Ir(211)", "note": "The shallow state has one of the film's atoms 1.4 Å off its site, so its energy includes that rearrangement. The shallow state isn't the lowest that was found. A structure with one of the film's atoms moved by over 1.5 Å lies 0.16 eV lower, in rev-vdW-DF2 on the structures' mesh, and such structures weren't sought for themselves. The deep state isn't the lowest that was found. A structure with one of the film's atoms moved by over 1.5 Å lies 1.15 eV lower, in rev-vdW-DF2 on the structures' mesh, and such structures weren't sought for themselves.", "rev-vdW-DF2": 2.76, "RPBE": 2.47, "BEEF-vdW": 2.56, "r²SCAN+rVV10": 2.65}, {"member": "IrSi(011)", "note": "The shallow state has one of the film's atoms 1.4 Å off its site, so its energy includes that rearrangement. The shallow state isn't the lowest that was found. A structure with one of the film's atoms moved by over 1.5 Å lies 1.76 eV lower, in rev-vdW-DF2 on the structures' mesh, and such structures weren't sought for themselves. The deep state has a whole plane of the film shifted sideways by 0.4 Å, so its energy may depend on the slab's size. The deep state has a close rival in its zone, which is 0.04 eV lower in rev-vdW-DF2 on the structures' mesh. The top before the shallow state may be too high, as another route couldn't be settled in DFT. Its proposed saddle didn't converge. The top before the deep state has a whole plane of the film shifted sideways by 0.4 Å, so its energy may depend on the slab's size.", "rev-vdW-DF2": 2.23, "RPBE": 2.11, "BEEF-vdW": 2.11, "r²SCAN+rVV10": 2.25}, {"member": "Mo(110)", "note": "The shallow state isn't the lowest that was found. A structure with one of the film's atoms moved by over 1.5 Å lies 3.02 eV lower, in rev-vdW-DF2 on the structures' mesh, and such structures weren't sought for themselves. The deep state isn't the lowest that was found. A structure with whole planes of the film slid sideways lies 2.24 eV lower, in rev-vdW-DF2 on the structures' mesh, and such structures weren't sought for themselves.", "rev-vdW-DF2": 6.48, "RPBE": 6.32, "BEEF-vdW": 6.3, "r²SCAN+rVV10": 6.8}, {"member": "Mo₃Si(110)", "note": "The shallow state has one of the film's atoms 1.5 Å off its site, so its energy includes that rearrangement. The shallow state isn't the lowest that was found. A structure with one of the film's atoms moved by over 1.5 Å lies 0.39 eV lower, in rev-vdW-DF2 on the structures' mesh, and such structures weren't sought for themselves.", "rev-vdW-DF2": 2.89, "RPBE": 2.9, "BEEF-vdW": 2.88, "r²SCAN+rVV10": 3.14}, {"member": "NbSi₂(10-12)", "note": "The shallow state has one of the film's atoms 1.5 Å off its site, so its energy includes that rearrangement. The shallow state isn't the lowest that was found. A structure with one of the film's atoms moved by over 1.5 Å lies 2.60 eV lower, in rev-vdW-DF2 on the structures' mesh, and such structures weren't sought for themselves. The deep state isn't the lowest that was found. A structure with one of the film's atoms moved by over 1.5 Å lies 2.88 eV lower, in rev-vdW-DF2 on the structures' mesh, and such structures weren't sought for themselves.", "rev-vdW-DF2": 3.55, "RPBE": 3.65, "BEEF-vdW": 3.65, "r²SCAN+rVV10": 3.81}, {"member": "NiSi(111)", "note": "The shallow state isn't the lowest that was found. A structure with one of the film's atoms moved by over 1.5 Å lies 2.78 eV lower, in rev-vdW-DF2 on the structures' mesh, and such structures weren't sought for themselves. The deep state isn't the lowest that was found. A structure with one of the film's atoms moved by over 1.5 Å lies 3.78 eV lower, in rev-vdW-DF2 on the structures' mesh, and such structures weren't sought for themselves.", "rev-vdW-DF2": 3.41, "RPBE": 3.26, "BEEF-vdW": 3.23, "r²SCAN+rVV10": 3.6}, {"member": "Pd(111)", "rev-vdW-DF2": -0.1, "RPBE": -0.38, "BEEF-vdW": -0.44, "r²SCAN+rVV10": -0.25}, {"member": "Pt(111)", "note": "The deep state has a whole plane of the film shifted sideways by 0.4 Å, so its energy may depend on the slab's size. ", "rev-vdW-DF2": 1.12, "RPBE": 0.86, "BEEF-vdW": 0.77, "r²SCAN+rVV10": 1.01}, {"member": "PtSi(011)", "note": "The shallow state isn't the lowest that was found. A structure with one of the film's atoms moved by over 1.5 Å lies 1.19 eV lower, in rev-vdW-DF2 on the structures' mesh, and such structures weren't sought for themselves. The deep state isn't the lowest that was found. A structure with one of the film's atoms moved by over 1.5 Å lies 0.51 eV lower, in rev-vdW-DF2 on the structures' mesh, and such structures weren't sought for themselves.", "rev-vdW-DF2": 2.5, "RPBE": 2.52, "BEEF-vdW": 2.51, "r²SCAN+rVV10": 2.76}, {"member": "TaSi₂(10-12)", "note": "The shallow state has one of the film's atoms 1.4 Å off its site, so its energy includes that rearrangement. The shallow state isn't the lowest that was found. A structure with one of the film's atoms moved by over 1.5 Å lies 2.95 eV lower, in rev-vdW-DF2 on the structures' mesh, and such structures weren't sought for themselves. The deep state isn't the lowest that was found. A structure with one of the film's atoms moved by over 1.5 Å lies 4.07 eV lower, in rev-vdW-DF2 on the structures' mesh, and such structures weren't sought for themselves. The top before the shallow state is mainly a motion of other atoms than the one that goes in, so its prefactors are rough. The top before the deep state isn't on PET-MAD's lowest route, which gave none in DFT, so it may be too high. Its highest saddle lay under one of the two states. The top before the deep state is mainly a motion of other atoms than the one that goes in, so its prefactors are rough.", "rev-vdW-DF2": 3.94, "RPBE": 4.01, "BEEF-vdW": 4.15, "r²SCAN+rVV10": 4.28}, {"member": "TiSi(210)", "note": "The shallow state isn't the lowest that was found. A structure with one of the film's atoms moved by over 1.5 Å lies 2.29 eV lower, in rev-vdW-DF2 on the structures' mesh, and such structures weren't sought for themselves. The deep state isn't the lowest that was found. A structure with one of the film's atoms moved by over 1.5 Å lies 2.65 eV lower, in rev-vdW-DF2 on the structures' mesh, and such structures weren't sought for themselves. The top before the shallow state may be too high, as another route couldn't be settled in DFT. Its proposed saddle didn't converge.", "rev-vdW-DF2": 2.7, "RPBE": 2.74, "BEEF-vdW": 2.81, "r²SCAN+rVV10": 2.9}, {"member": "Ti₅Si₃(0001)", "rev-vdW-DF2": -0.57, "RPBE": -0.36, "BEEF-vdW": -0.42, "r²SCAN+rVV10": -0.5}, {"member": "ZrSi₂(021)", "note": "The shallow state has a whole plane of the film shifted sideways by 0.3 Å, so its energy may depend on the slab's size. The shallow state isn't the lowest that was found. A structure with one of the film's atoms moved by over 1.5 Å lies 2.44 eV lower, in rev-vdW-DF2 on the structures' mesh, and such structures weren't sought for themselves. The top before the shallow state is mainly a motion of other atoms than the one that goes in, so its prefactors are rough.", "rev-vdW-DF2": 3.62, "RPBE": 3.57, "BEEF-vdW": 3.68, "r²SCAN+rVV10": 3.84}, {"member": "hexagonal MoSi₂(10-11)", "note": "The shallow state has one of the film's atoms 1.4 Å off its site, so its energy includes that rearrangement. The shallow state isn't the lowest that was found. A structure with one of the film's atoms moved by over 1.5 Å lies 3.21 eV lower, in rev-vdW-DF2 on the structures' mesh, and such structures weren't sought for themselves. The deep state isn't the lowest that was found. A structure with one of the film's atoms moved by over 1.5 Å lies 4.43 eV lower, in rev-vdW-DF2 on the structures' mesh, and such structures weren't sought for themselves.", "rev-vdW-DF2": 3.76, "RPBE": 3.8, "BEEF-vdW": 3.9, "r²SCAN+rVV10": 4.06}, {"member": "tetragonal MoSi₂(112)", "note": "The shallow state has one of the film's atoms 1.2 Å off its site, so its energy includes that rearrangement. The shallow state isn't the lowest that was found. A structure with one of the film's atoms moved by over 1.5 Å lies 3.34 eV lower, in rev-vdW-DF2 on the structures' mesh, and such structures weren't sought for themselves. The deep state isn't the lowest that was found. A structure with one of the film's atoms moved by over 1.5 Å lies 4.89 eV lower, in rev-vdW-DF2 on the structures' mesh, and such structures weren't sought for themselves.", "rev-vdW-DF2": 4.26, "RPBE": 4.37, "BEEF-vdW": 4.44, "r²SCAN+rVV10": 4.82}, {"member": "tetragonal WSi₂(112)", "note": "The shallow state has one of the film's atoms 1.2 Å off its site, so its energy includes that rearrangement. The shallow state isn't the lowest that was found. A structure with one of the film's atoms moved by over 1.5 Å lies 3.39 eV lower, in rev-vdW-DF2 on the structures' mesh, and such structures weren't sought for themselves. The deep state isn't the lowest that was found. A structure with one of the film's atoms moved by over 1.5 Å lies 5.39 eV lower, in rev-vdW-DF2 on the structures' mesh, and such structures weren't sought for themselves. The top before the shallow state is mainly a motion of other atoms than the one that goes in, so its prefactors are rough. The top before the deep state is mainly a motion of other atoms than the one that goes in, so its prefactors are rough.", "rev-vdW-DF2": 4.41, "RPBE": 4.54, "BEEF-vdW": 4.61, "r²SCAN+rVV10": 4.99}, {"member": "γ-TiAl(110)", "note": "The deep state isn't the lowest that was found. A structure with one of the film's atoms moved by over 1.5 Å lies 1.32 eV lower, in rev-vdW-DF2 on the structures' mesh, and such structures weren't sought for themselves. The top before the deep state has a whole plane of the film shifted sideways by 0.3 Å, so its energy may depend on the slab's size.", "rev-vdW-DF2": 1.63, "RPBE": 1.66, "BEEF-vdW": 1.78, "r²SCAN+rVV10": 1.83}, {"member": "δ-Ni₂Si(100)", "note": "The clean slab may be a magnet, as its test with spin gave no usable energy. The shallow state has one of the film's atoms 1.4 Å off its site, so its energy includes that rearrangement. ", "rev-vdW-DF2": 0.96, "RPBE": 1.06, "BEEF-vdW": 1.05, "r²SCAN+rVV10": 1.14}], "agreement": {"margin": 0.05, "all methods": {"on_each_member's_sign": {"agree": 25, "disagree": 0}, "on_each_pair's_order": {"agree": 286, "disagree": 6, "too_close_to_tell": 8}}, "RPBE against rev-vdW-DF2": {"on_each_member's_sign": {"agree": 25, "disagree": 0}, "on_each_pair's_order": {"agree": 289, "disagree": 4, "too_close_to_tell": 7}, "mean_difference": 0.0012, "mean_absolute_difference_as_percent_of_the_mean_size": 4.0, "mean_absolute_difference_in_changes_between_members_as_percent_of_their_mean_size": 9.3}, "BEEF-vdW against rev-vdW-DF2": {"on_each_member's_sign": {"agree": 25, "disagree": 0}, "on_each_pair's_order": {"agree": 289, "disagree": 3, "too_close_to_tell": 8}, "mean_difference": 0.0284, "mean_absolute_difference_as_percent_of_the_mean_size": 5.5, "mean_absolute_difference_in_changes_between_members_as_percent_of_their_mean_size": 11.4}, "r²SCAN+rVV10 against rev-vdW-DF2": {"on_each_member's_sign": {"agree": 25, "disagree": 0}, "on_each_pair's_order": {"agree": 288, "disagree": 5, "too_close_to_tell": 7}, "mean_difference": 0.232, "mean_absolute_difference_as_percent_of_the_mean_size": 9.3, "mean_absolute_difference_in_changes_between_members_as_percent_of_their_mean_size": 12.8}}}, {"quantity": "the barrier from the face to the shallow state, in eV", "methods_and_checks": ["Plane-wave PAW DFT in VASP 6.6.1, with its usual datasets at 450 eV. rev-vdW-DF2 made the structures, from the proposals of the learned potential PET-MAD. RPBE, BEEF-vdW and r²SCAN+rVV10 are single points on those, with all lengths scaled to each one's own lattice. The face is an ideal one, in a small cell with no other defect, and energies are electronic unless they say otherwise. The shallow zone is the first 2 to 3 Å under the face, and the deep one the next as many. The values are for one atom going under, while any others stay on the face. Our check against measurements, mostly quoted ones, had only lone atoms in pure metals, with no halogen and only two on a lattice site. It added the interstitials' zero-point energies. For the deepest H's energy against the enthalpy of solution in the bulk, in 14 cases (H), rev-vdW-DF2 was off by a mean 0.11 eV (24% of their mean size), and by 21% in the changes between them, which met our mark. The first figure is 42% in RPBE, 52% in BEEF-vdW and 23% in r²SCAN+rVV10. For the face's state against the deepest, beside the enthalpy of segregation, in 15 cases (C, S, Si and H), rev-vdW-DF2 was off by a mean 0.29 eV (23% of their mean size), and by 56% in the changes between them, which missed our mark. The first figure is 25% in RPBE, 25% in BEEF-vdW and 30% in r²SCAN+rVV10. Those on a lattice site were off by 0.70 eV (50%) and 0.75 eV (79%), against measurements that we had marked beforehand as weak. For the barriers against measured ones, most of which are of diffusion in the bulk and were set beside the inner hop's, in 15 cases (C, H, N and O), rev-vdW-DF2 was off by a mean 0.24 eV (18% of their mean size), and by 34% in the changes between them, which missed our mark. The first figure is 17% in RPBE, 19% in BEEF-vdW and 19% in r²SCAN+rVV10."], "members": [{"member": "Al₃Sc(111)", "note": "The shallow state has one of the film's atoms 1.4 Å off its site, so its energy includes that rearrangement. The shallow state isn't the lowest that was found. A structure with one of the film's atoms moved by over 1.5 Å lies 1.15 eV lower, in rev-vdW-DF2 on the structures' mesh, and such structures weren't sought for themselves. The deep state has one of the film's atoms 1.2 Å off its site, so its energy includes that rearrangement. The deep state isn't the lowest that was found. A structure with one of the film's atoms moved by over 1.5 Å lies 1.47 eV lower, in rev-vdW-DF2 on the structures' mesh, and such structures weren't sought for themselves.", "rev-vdW-DF2": 1.58, "RPBE": 1.71, "BEEF-vdW": 1.79, "r²SCAN+rVV10": 1.92}, {"member": "Al₃Ti(110)", "note": "The shallow state has one of the film's atoms 1.4 Å off its site, so its energy includes that rearrangement. The shallow state isn't the lowest that was found. A structure with one of the film's atoms moved by over 1.5 Å lies 1.63 eV lower, in rev-vdW-DF2 on the structures' mesh, and such structures weren't sought for themselves. The deep state isn't the lowest that was found. A structure with one of the film's atoms moved by over 1.5 Å lies 1.60 eV lower, in rev-vdW-DF2 on the structures' mesh, and such structures weren't sought for themselves.", "rev-vdW-DF2": 1.87, "RPBE": 2.05, "BEEF-vdW": 2.02, "r²SCAN+rVV10": 2.02}, {"member": "C49-TiSi₂(021)", "note": "The shallow state has one of the film's atoms 1.3 Å off its site, so its energy includes that rearrangement. The shallow state isn't the lowest that was found. A structure with one of the film's atoms moved by over 1.5 Å lies 2.26 eV lower, in rev-vdW-DF2 on the structures' mesh, and such structures weren't sought for themselves. The deep state isn't the lowest that was found. A structure with one of the film's atoms moved by over 1.5 Å lies 3.29 eV lower, in rev-vdW-DF2 on the structures' mesh, and such structures weren't sought for themselves. The top before the deep state has a minimum on its inner side that lies 0.10 eV under that side's state, so the barrier from there is that much higher. The top before the deep state is mainly a motion of other atoms than the one that goes in, so its prefactors are rough.", "rev-vdW-DF2": 3.59, "RPBE": 3.73, "BEEF-vdW": 3.83, "r²SCAN+rVV10": 3.99}, {"member": "C54-TiSi₂(111)", "note": "The shallow state has one of the film's atoms 1.4 Å off its site, so its energy includes that rearrangement. The shallow state isn't the lowest that was found. A structure with one of the film's atoms moved by over 1.5 Å lies 1.49 eV lower, in rev-vdW-DF2 on the structures' mesh, and such structures weren't sought for themselves. The deep state isn't the lowest that was found. A structure with one of the film's atoms moved by over 1.5 Å lies 2.64 eV lower, in rev-vdW-DF2 on the structures' mesh, and such structures weren't sought for themselves. The top before the deep state is mainly a motion of other atoms than the one that goes in, so its prefactors are rough.", "rev-vdW-DF2": 2.81, "RPBE": 2.84, "BEEF-vdW": 2.95, "r²SCAN+rVV10": 3.0}, {"member": "C54-TiSi₂(131)", "note": "The shallow state has one of the film's atoms 1.5 Å off its site, so its energy includes that rearrangement. The shallow state isn't the lowest that was found. A structure with one of the film's atoms moved by over 1.5 Å lies 3.29 eV lower, in rev-vdW-DF2 on the structures' mesh, and such structures weren't sought for themselves. The deep state isn't the lowest that was found. A structure with one of the film's atoms moved by over 1.5 Å lies 3.76 eV lower, in rev-vdW-DF2 on the structures' mesh, and such structures weren't sought for themselves.", "rev-vdW-DF2": 3.9, "RPBE": 3.88, "BEEF-vdW": 4.09, "r²SCAN+rVV10": 4.26}, {"member": "CoSi₂(110)", "rev-vdW-DF2": 3.4, "RPBE": 3.41, "BEEF-vdW": 3.33, "r²SCAN+rVV10": 3.9}, {"member": "CoSi₂(111)", "note": "The shallow state isn't the lowest that was found. A structure with one of the film's atoms moved by over 1.5 Å lies 2.60 eV lower, in rev-vdW-DF2 on the structures' mesh, and such structures weren't sought for themselves. The deep state isn't the lowest that was found. A structure with one of the film's atoms moved by over 1.5 Å lies 1.82 eV lower, in rev-vdW-DF2 on the structures' mesh, and such structures weren't sought for themselves. The top before the deep state has a whole plane of the film shifted sideways by 0.3 Å, so its energy may depend on the slab's size. The top before the deep state has a minimum on its outer side that lies 0.09 eV under that side's state, so the barrier from there is that much higher.", "rev-vdW-DF2": 3.2, "RPBE": 3.15, "BEEF-vdW": 3.14, "r²SCAN+rVV10": 3.56}, {"member": "Ir(211)", "note": "The shallow state has one of the film's atoms 1.4 Å off its site, so its energy includes that rearrangement. The shallow state isn't the lowest that was found. A structure with one of the film's atoms moved by over 1.5 Å lies 0.16 eV lower, in rev-vdW-DF2 on the structures' mesh, and such structures weren't sought for themselves. The deep state isn't the lowest that was found. A structure with one of the film's atoms moved by over 1.5 Å lies 1.15 eV lower, in rev-vdW-DF2 on the structures' mesh, and such structures weren't sought for themselves.", "rev-vdW-DF2": 2.87, "RPBE": 2.62, "BEEF-vdW": 2.65, "r²SCAN+rVV10": 2.86}, {"member": "IrSi(011)", "note": "The shallow state has one of the film's atoms 1.4 Å off its site, so its energy includes that rearrangement. The shallow state isn't the lowest that was found. A structure with one of the film's atoms moved by over 1.5 Å lies 1.76 eV lower, in rev-vdW-DF2 on the structures' mesh, and such structures weren't sought for themselves. The deep state has a whole plane of the film shifted sideways by 0.4 Å, so its energy may depend on the slab's size. The deep state has a close rival in its zone, which is 0.04 eV lower in rev-vdW-DF2 on the structures' mesh. The top before the shallow state may be too high, as another route couldn't be settled in DFT. Its proposed saddle didn't converge. The top before the deep state has a whole plane of the film shifted sideways by 0.4 Å, so its energy may depend on the slab's size.", "rev-vdW-DF2": 2.45, "RPBE": 2.26, "BEEF-vdW": 2.33, "r²SCAN+rVV10": 2.49}, {"member": "Mo(110)", "note": "The shallow state isn't the lowest that was found. A structure with one of the film's atoms moved by over 1.5 Å lies 3.02 eV lower, in rev-vdW-DF2 on the structures' mesh, and such structures weren't sought for themselves. The deep state isn't the lowest that was found. A structure with whole planes of the film slid sideways lies 2.24 eV lower, in rev-vdW-DF2 on the structures' mesh, and such structures weren't sought for themselves.", "rev-vdW-DF2": 6.48, "RPBE": 6.32, "BEEF-vdW": 6.3, "r²SCAN+rVV10": 6.81}, {"member": "Mo₃Si(110)", "note": "The shallow state has one of the film's atoms 1.5 Å off its site, so its energy includes that rearrangement. The shallow state isn't the lowest that was found. A structure with one of the film's atoms moved by over 1.5 Å lies 0.39 eV lower, in rev-vdW-DF2 on the structures' mesh, and such structures weren't sought for themselves.", "rev-vdW-DF2": 2.96, "RPBE": 3.04, "BEEF-vdW": 3.03, "r²SCAN+rVV10": 3.33}, {"member": "NbSi₂(10-12)", "note": "The shallow state has one of the film's atoms 1.5 Å off its site, so its energy includes that rearrangement. The shallow state isn't the lowest that was found. A structure with one of the film's atoms moved by over 1.5 Å lies 2.60 eV lower, in rev-vdW-DF2 on the structures' mesh, and such structures weren't sought for themselves. The deep state isn't the lowest that was found. A structure with one of the film's atoms moved by over 1.5 Å lies 2.88 eV lower, in rev-vdW-DF2 on the structures' mesh, and such structures weren't sought for themselves.", "rev-vdW-DF2": 3.56, "RPBE": 3.66, "BEEF-vdW": 3.67, "r²SCAN+rVV10": 3.81}, {"member": "NiSi(111)", "note": "The shallow state isn't the lowest that was found. A structure with one of the film's atoms moved by over 1.5 Å lies 2.78 eV lower, in rev-vdW-DF2 on the structures' mesh, and such structures weren't sought for themselves. The deep state isn't the lowest that was found. A structure with one of the film's atoms moved by over 1.5 Å lies 3.78 eV lower, in rev-vdW-DF2 on the structures' mesh, and such structures weren't sought for themselves.", "rev-vdW-DF2": 3.44, "RPBE": 3.29, "BEEF-vdW": 3.27, "r²SCAN+rVV10": 3.65}, {"member": "Pd(111)", "rev-vdW-DF2": 1.09, "RPBE": 0.85, "BEEF-vdW": 0.88, "r²SCAN+rVV10": 1.06}, {"member": "Pt(111)", "note": "The deep state has a whole plane of the film shifted sideways by 0.4 Å, so its energy may depend on the slab's size. ", "rev-vdW-DF2": 1.54, "RPBE": 1.29, "BEEF-vdW": 1.34, "r²SCAN+rVV10": 1.47}, {"member": "PtSi(011)", "note": "The shallow state isn't the lowest that was found. A structure with one of the film's atoms moved by over 1.5 Å lies 1.19 eV lower, in rev-vdW-DF2 on the structures' mesh, and such structures weren't sought for themselves. The deep state isn't the lowest that was found. A structure with one of the film's atoms moved by over 1.5 Å lies 0.51 eV lower, in rev-vdW-DF2 on the structures' mesh, and such structures weren't sought for themselves.", "rev-vdW-DF2": 2.72, "RPBE": 2.81, "BEEF-vdW": 2.73, "r²SCAN+rVV10": 3.13}, {"member": "TaSi₂(10-12)", "note": "The shallow state has one of the film's atoms 1.4 Å off its site, so its energy includes that rearrangement. The shallow state isn't the lowest that was found. A structure with one of the film's atoms moved by over 1.5 Å lies 2.95 eV lower, in rev-vdW-DF2 on the structures' mesh, and such structures weren't sought for themselves. The deep state isn't the lowest that was found. A structure with one of the film's atoms moved by over 1.5 Å lies 4.07 eV lower, in rev-vdW-DF2 on the structures' mesh, and such structures weren't sought for themselves. The top before the shallow state is mainly a motion of other atoms than the one that goes in, so its prefactors are rough. The top before the deep state isn't on PET-MAD's lowest route, which gave none in DFT, so it may be too high. Its highest saddle lay under one of the two states. The top before the deep state is mainly a motion of other atoms than the one that goes in, so its prefactors are rough.", "rev-vdW-DF2": 4.28, "RPBE": 4.36, "BEEF-vdW": 4.44, "r²SCAN+rVV10": 4.63}, {"member": "TiSi(210)", "note": "The shallow state isn't the lowest that was found. A structure with one of the film's atoms moved by over 1.5 Å lies 2.29 eV lower, in rev-vdW-DF2 on the structures' mesh, and such structures weren't sought for themselves. The deep state isn't the lowest that was found. A structure with one of the film's atoms moved by over 1.5 Å lies 2.65 eV lower, in rev-vdW-DF2 on the structures' mesh, and such structures weren't sought for themselves. The top before the shallow state may be too high, as another route couldn't be settled in DFT. Its proposed saddle didn't converge.", "rev-vdW-DF2": 2.86, "RPBE": 2.9, "BEEF-vdW": 2.98, "r²SCAN+rVV10": 3.11}, {"member": "Ti₅Si₃(0001)", "rev-vdW-DF2": 2.23, "RPBE": 2.25, "BEEF-vdW": 2.32, "r²SCAN+rVV10": 2.42}, {"member": "ZrSi₂(021)", "note": "The shallow state has a whole plane of the film shifted sideways by 0.3 Å, so its energy may depend on the slab's size. The shallow state isn't the lowest that was found. A structure with one of the film's atoms moved by over 1.5 Å lies 2.44 eV lower, in rev-vdW-DF2 on the structures' mesh, and such structures weren't sought for themselves. The top before the shallow state is mainly a motion of other atoms than the one that goes in, so its prefactors are rough.", "rev-vdW-DF2": 3.91, "RPBE": 3.97, "BEEF-vdW": 4.07, "r²SCAN+rVV10": 4.26}, {"member": "hexagonal MoSi₂(10-11)", "note": "The shallow state has one of the film's atoms 1.4 Å off its site, so its energy includes that rearrangement. The shallow state isn't the lowest that was found. A structure with one of the film's atoms moved by over 1.5 Å lies 3.21 eV lower, in rev-vdW-DF2 on the structures' mesh, and such structures weren't sought for themselves. The deep state isn't the lowest that was found. A structure with one of the film's atoms moved by over 1.5 Å lies 4.43 eV lower, in rev-vdW-DF2 on the structures' mesh, and such structures weren't sought for themselves.", "rev-vdW-DF2": 4.46, "RPBE": 4.5, "BEEF-vdW": 4.61, "r²SCAN+rVV10": 4.84}, {"member": "tetragonal MoSi₂(112)", "note": "The shallow state has one of the film's atoms 1.2 Å off its site, so its energy includes that rearrangement. The shallow state isn't the lowest that was found. A structure with one of the film's atoms moved by over 1.5 Å lies 3.34 eV lower, in rev-vdW-DF2 on the structures' mesh, and such structures weren't sought for themselves. The deep state isn't the lowest that was found. A structure with one of the film's atoms moved by over 1.5 Å lies 4.89 eV lower, in rev-vdW-DF2 on the structures' mesh, and such structures weren't sought for themselves.", "rev-vdW-DF2": 4.35, "RPBE": 4.44, "BEEF-vdW": 4.52, "r²SCAN+rVV10": 4.91}, {"member": "tetragonal WSi₂(112)", "note": "The shallow state has one of the film's atoms 1.2 Å off its site, so its energy includes that rearrangement. The shallow state isn't the lowest that was found. A structure with one of the film's atoms moved by over 1.5 Å lies 3.39 eV lower, in rev-vdW-DF2 on the structures' mesh, and such structures weren't sought for themselves. The deep state isn't the lowest that was found. A structure with one of the film's atoms moved by over 1.5 Å lies 5.39 eV lower, in rev-vdW-DF2 on the structures' mesh, and such structures weren't sought for themselves. The top before the shallow state is mainly a motion of other atoms than the one that goes in, so its prefactors are rough. The top before the deep state is mainly a motion of other atoms than the one that goes in, so its prefactors are rough.", "rev-vdW-DF2": 4.53, "RPBE": 4.69, "BEEF-vdW": 4.76, "r²SCAN+rVV10": 5.17}, {"member": "γ-TiAl(110)", "note": "The deep state isn't the lowest that was found. A structure with one of the film's atoms moved by over 1.5 Å lies 1.32 eV lower, in rev-vdW-DF2 on the structures' mesh, and such structures weren't sought for themselves. The top before the deep state has a whole plane of the film shifted sideways by 0.3 Å, so its energy may depend on the slab's size.", "rev-vdW-DF2": 1.97, "RPBE": 2.06, "BEEF-vdW": 2.12, "r²SCAN+rVV10": 2.31}, {"member": "δ-Ni₂Si(100)", "note": "The clean slab may be a magnet, as its test with spin gave no usable energy. The shallow state has one of the film's atoms 1.4 Å off its site, so its energy includes that rearrangement. ", "rev-vdW-DF2": 1.44, "RPBE": 1.41, "BEEF-vdW": 1.54, "r²SCAN+rVV10": 1.63}], "agreement": {"margin": 0.05, "all methods": {"on_each_member's_sign": {"agree": 25, "disagree": 0}, "on_each_pair's_order": {"agree": 284, "disagree": 6, "too_close_to_tell": 10}}, "RPBE against rev-vdW-DF2": {"on_each_member's_sign": {"agree": 25, "disagree": 0}, "on_each_pair's_order": {"agree": 288, "disagree": 3, "too_close_to_tell": 9}, "mean_difference": 0.0, "mean_absolute_difference_as_percent_of_the_mean_size": 3.5, "mean_absolute_difference_in_changes_between_members_as_percent_of_their_mean_size": 10.7}, "BEEF-vdW against rev-vdW-DF2": {"on_each_member's_sign": {"agree": 25, "disagree": 0}, "on_each_pair's_order": {"agree": 289, "disagree": 3, "too_close_to_tell": 8}, "mean_difference": 0.0488, "mean_absolute_difference_as_percent_of_the_mean_size": 4.7, "mean_absolute_difference_in_changes_between_members_as_percent_of_their_mean_size": 12.4}, "r²SCAN+rVV10 against rev-vdW-DF2": {"on_each_member's_sign": {"agree": 25, "disagree": 0}, "on_each_pair's_order": {"agree": 287, "disagree": 6, "too_close_to_tell": 7}, "mean_difference": 0.282, "mean_absolute_difference_as_percent_of_the_mean_size": 9.4, "mean_absolute_difference_in_changes_between_members_as_percent_of_their_mean_size": 14.3}}}, {"quantity": "the barrier from the face to the deep state, in eV", "methods_and_checks": ["Plane-wave PAW DFT in VASP 6.6.1, with its usual datasets at 450 eV. rev-vdW-DF2 made the structures, from the proposals of the learned potential PET-MAD. RPBE, BEEF-vdW and r²SCAN+rVV10 are single points on those, with all lengths scaled to each one's own lattice. The face is an ideal one, in a small cell with no other defect, and energies are electronic unless they say otherwise. The shallow zone is the first 2 to 3 Å under the face, and the deep one the next as many. The values are for one atom going under, while any others stay on the face. Our check against measurements, mostly quoted ones, had only lone atoms in pure metals, with no halogen and only two on a lattice site. It added the interstitials' zero-point energies. For the deepest H's energy against the enthalpy of solution in the bulk, in 14 cases (H), rev-vdW-DF2 was off by a mean 0.11 eV (24% of their mean size), and by 21% in the changes between them, which met our mark. The first figure is 42% in RPBE, 52% in BEEF-vdW and 23% in r²SCAN+rVV10. For the face's state against the deepest, beside the enthalpy of segregation, in 15 cases (C, S, Si and H), rev-vdW-DF2 was off by a mean 0.29 eV (23% of their mean size), and by 56% in the changes between them, which missed our mark. The first figure is 25% in RPBE, 25% in BEEF-vdW and 30% in r²SCAN+rVV10. Those on a lattice site were off by 0.70 eV (50%) and 0.75 eV (79%), against measurements that we had marked beforehand as weak. For the barriers against measured ones, most of which are of diffusion in the bulk and were set beside the inner hop's, in 15 cases (C, H, N and O), rev-vdW-DF2 was off by a mean 0.24 eV (18% of their mean size), and by 34% in the changes between them, which missed our mark. The first figure is 17% in RPBE, 19% in BEEF-vdW and 19% in r²SCAN+rVV10."], "members": [{"member": "Al₃Ta(110)", "note": "The deep state isn't the lowest that was found. A structure with one of the film's atoms moved by over 1.5 Å lies 2.95 eV lower, in rev-vdW-DF2 on the structures' mesh, and such structures weren't sought for themselves.", "rev-vdW-DF2": 4.55, "RPBE": 4.67, "BEEF-vdW": 4.84, "r²SCAN+rVV10": 5.18}, {"member": "Cu(100)", "rev-vdW-DF2": 3.22, "RPBE": 2.92, "BEEF-vdW": 2.84, "r²SCAN+rVV10": 3.7}, {"member": "Ir(111)", "note": "The deep state has one of the film's atoms 1.5 Å off its site, so its energy includes that rearrangement. The top before the deep state has a minimum on its inner side that lies 0.08 eV under that side's state, so the barrier from there is that much higher.", "rev-vdW-DF2": 5.62, "RPBE": 4.88, "BEEF-vdW": 5.06, "r²SCAN+rVV10": 5.57}, {"member": "IrAl(110)", "note": "The deep state has a whole plane of the film shifted sideways by 0.4 Å, so its energy may depend on the slab's size. The deep state isn't the lowest that was found. A structure with one of the film's atoms moved by over 1.5 Å lies 0.49 eV lower, in rev-vdW-DF2 on the structures' mesh, and such structures weren't sought for themselves. The top before the deep state has a whole plane of the film shifted sideways by 0.4 Å, so its energy may depend on the slab's size. The top before the deep state may be too high, as another route couldn't be settled in DFT. Its proposed saddle didn't converge. The top before the deep state has a minimum on its inner side that lies 0.11 eV under that side's state, so the barrier from there is that much higher. The top before the deep state is mainly a motion of other atoms than the one that goes in, so its prefactors are rough.", "rev-vdW-DF2": 5.97, "RPBE": 5.9, "BEEF-vdW": 5.88, "r²SCAN+rVV10": 6.77}, {"member": "Mo(111)", "note": "The deep state may be a magnet, as its test with spin gave no usable energy. The deep state isn't the lowest that was found. A structure with one of the film's atoms moved by over 1.5 Å lies 1.40 eV lower, in rev-vdW-DF2 on the structures' mesh, and such structures weren't sought for themselves. The top before the deep state may be a magnet, as its test with spin gave no usable energy.", "rev-vdW-DF2": 5.77, "RPBE": 5.57, "BEEF-vdW": 5.62, "r²SCAN+rVV10": 6.17}, {"member": "Nb(110)", "rev-vdW-DF2": 3.55, "RPBE": 3.43, "BEEF-vdW": 3.49, "r²SCAN+rVV10": 3.51}, {"member": "Rh(100)", "note": "The deep state has one of the film's atoms 1.3 Å off its site, so its energy includes that rearrangement.", "rev-vdW-DF2": 3.65, "RPBE": 3.08, "BEEF-vdW": 3.18, "r²SCAN+rVV10": 3.63}, {"member": "Rh(110)", "note": "The deep state isn't the lowest that was found. A structure with one of the film's atoms moved by over 1.5 Å lies 0.78 eV lower, in rev-vdW-DF2 on the structures' mesh, and such structures weren't sought for themselves.", "rev-vdW-DF2": 4.21, "RPBE": 3.65, "BEEF-vdW": 3.56, "r²SCAN+rVV10": 4.27}, {"member": "Rh(111)", "rev-vdW-DF2": 3.85, "RPBE": 3.31, "BEEF-vdW": 3.27, "r²SCAN+rVV10": 3.85}, {"member": "Rh(211)", "note": "The deep state has one of the film's atoms 1.5 Å off its site, so its energy includes that rearrangement. The deep state isn't the lowest that was found. A structure with one of the film's atoms moved by over 1.5 Å lies 0.45 eV lower, in rev-vdW-DF2 on the structures' mesh, and such structures weren't sought for themselves. The top before the deep state may be too high, as another route couldn't be settled in DFT. The search hadn't ended after 100 DFT calculations.", "rev-vdW-DF2": 4.1, "RPBE": 3.6, "BEEF-vdW": 3.51, "r²SCAN+rVV10": 4.19}, {"member": "Ru(10-10)", "note": "The deep state isn't the lowest that was found. A structure with one of the film's atoms moved by over 1.5 Å lies 1.64 eV lower, in rev-vdW-DF2 on the structures' mesh, and such structures weren't sought for themselves.", "rev-vdW-DF2": 5.61, "RPBE": 5.21, "BEEF-vdW": 5.12, "r²SCAN+rVV10": 5.76}, {"member": "Ru(10-11)", "note": "The deep state isn't the lowest that was found. A structure with one of the film's atoms moved by over 1.5 Å lies 1.81 eV lower, in rev-vdW-DF2 on the structures' mesh, and such structures weren't sought for themselves.", "rev-vdW-DF2": 5.9, "RPBE": 5.5, "BEEF-vdW": 5.42, "r²SCAN+rVV10": 6.05}, {"member": "Ru(10-15)", "note": "The deep state isn't the lowest that was found. A structure with one of the film's atoms moved by over 1.5 Å lies 2.81 eV lower, in rev-vdW-DF2 on the structures' mesh, and such structures weren't sought for themselves. The top before the deep state isn't on PET-MAD's lowest route, which gave none in DFT, so it may be too high. Its highest saddle lay under one of the two states. The top before the deep state may be too high, as another route couldn't be settled in DFT. The search hadn't ended after 77 DFT calculations.", "rev-vdW-DF2": 6.36, "RPBE": 5.89, "BEEF-vdW": 5.8, "r²SCAN+rVV10": 6.53}, {"member": "RuAl(100)", "note": "The deep state isn't the lowest that was found. A structure with one of the film's atoms moved by over 1.5 Å lies 1.42 eV lower, in rev-vdW-DF2 on the structures' mesh, and such structures weren't sought for themselves.", "rev-vdW-DF2": 4.12, "RPBE": 4.02, "BEEF-vdW": 4.14, "r²SCAN+rVV10": 4.39}, {"member": "ScSi(010)", "note": "The top before the deep state may be a magnet, as its test with spin gave no usable energy.", "rev-vdW-DF2": 3.78, "RPBE": 3.73, "BEEF-vdW": 3.91, "r²SCAN+rVV10": 4.03}, {"member": "TiN(100)", "note": "The deep state isn't the lowest that was found. A structure with one of the film's atoms moved by over 1.5 Å lies 1.84 eV lower, in rev-vdW-DF2 on the structures' mesh, and such structures weren't sought for themselves.", "rev-vdW-DF2": 9.35, "RPBE": 8.79, "BEEF-vdW": 8.88, "r²SCAN+rVV10": 9.75}, {"member": "W(110)", "rev-vdW-DF2": 8.49, "RPBE": 8.33, "BEEF-vdW": 8.47, "r²SCAN+rVV10": 8.98}, {"member": "tetragonal MoSi₂(110)", "note": "The deep state isn't the lowest that was found. A structure with one of the film's atoms moved by over 1.5 Å lies 5.36 eV lower, in rev-vdW-DF2 on the structures' mesh, and such structures weren't sought for themselves. The top before the deep state isn't on PET-MAD's lowest route, which gave none in DFT, so it may be too high. Its highest saddle lay under one of the two states.", "rev-vdW-DF2": 6.75, "RPBE": 6.86, "BEEF-vdW": 7.08, "r²SCAN+rVV10": 7.54}, {"member": "ε-TaN(10-11)", "note": "The deep state has one of the film's atoms 1.4 Å off its site, so its energy includes that rearrangement.", "rev-vdW-DF2": 9.27, "RPBE": 8.93, "BEEF-vdW": 9.05, "r²SCAN+rVV10": 9.75}], "agreement": {"margin": 0.05, "all methods": {"on_each_member's_sign": {"agree": 19, "disagree": 0}, "on_each_pair's_order": {"agree": 156, "disagree": 11, "too_close_to_tell": 4}}, "RPBE against rev-vdW-DF2": {"on_each_member's_sign": {"agree": 19, "disagree": 0}, "on_each_pair's_order": {"agree": 159, "disagree": 8, "too_close_to_tell": 4}, "mean_difference": -0.308, "mean_absolute_difference_as_percent_of_the_mean_size": 6.1, "mean_absolute_difference_in_changes_between_members_as_percent_of_their_mean_size": 13.6}, "BEEF-vdW against rev-vdW-DF2": {"on_each_member's_sign": {"agree": 19, "disagree": 0}, "on_each_pair's_order": {"agree": 158, "disagree": 9, "too_close_to_tell": 4}, "mean_difference": -0.263, "mean_absolute_difference_as_percent_of_the_mean_size": 6.3, "mean_absolute_difference_in_changes_between_members_as_percent_of_their_mean_size": 16.9}, "r²SCAN+rVV10 against rev-vdW-DF2": {"on_each_member's_sign": {"agree": 19, "disagree": 0}, "on_each_pair's_order": {"agree": 162, "disagree": 6, "too_close_to_tell": 3}, "mean_difference": 0.289, "mean_absolute_difference_as_percent_of_the_mean_size": 5.5, "mean_absolute_difference_in_changes_between_members_as_percent_of_their_mean_size": 14.7}}}, {"quantity": "the barrier from the shallow state to the deep state, in eV", "methods_and_checks": ["Plane-wave PAW DFT in VASP 6.6.1, with its usual datasets at 450 eV. rev-vdW-DF2 made the structures, from the proposals of the learned potential PET-MAD. RPBE, BEEF-vdW and r²SCAN+rVV10 are single points on those, with all lengths scaled to each one's own lattice. The face is an ideal one, in a small cell with no other defect, and energies are electronic unless they say otherwise. The shallow zone is the first 2 to 3 Å under the face, and the deep one the next as many. The values are for one atom going under, while any others stay on the face. Our check against measurements, mostly quoted ones, had only lone atoms in pure metals, with no halogen and only two on a lattice site. It added the interstitials' zero-point energies. For the deepest H's energy against the enthalpy of solution in the bulk, in 14 cases (H), rev-vdW-DF2 was off by a mean 0.11 eV (24% of their mean size), and by 21% in the changes between them, which met our mark. The first figure is 42% in RPBE, 52% in BEEF-vdW and 23% in r²SCAN+rVV10. For the face's state against the deepest, beside the enthalpy of segregation, in 15 cases (C, S, Si and H), rev-vdW-DF2 was off by a mean 0.29 eV (23% of their mean size), and by 56% in the changes between them, which missed our mark. The first figure is 25% in RPBE, 25% in BEEF-vdW and 30% in r²SCAN+rVV10. Those on a lattice site were off by 0.70 eV (50%) and 0.75 eV (79%), against measurements that we had marked beforehand as weak. For the barriers against measured ones, most of which are of diffusion in the bulk and were set beside the inner hop's, in 15 cases (C, H, N and O), rev-vdW-DF2 was off by a mean 0.24 eV (18% of their mean size), and by 34% in the changes between them, which missed our mark. The first figure is 17% in RPBE, 19% in BEEF-vdW and 19% in r²SCAN+rVV10."], "members": [{"member": "Pd(111)", "rev-vdW-DF2": 3.26, "RPBE": 2.87, "BEEF-vdW": 2.8, "r²SCAN+rVV10": 3.36}, {"member": "Ti₅Si₃(0001)", "rev-vdW-DF2": 3.42, "RPBE": 3.42, "BEEF-vdW": 3.44, "r²SCAN+rVV10": 3.67}], "agreement": {"margin": 0.05, "all methods": {"on_each_member's_sign": {"agree": 2, "disagree": 0}, "on_each_pair's_order": {"agree": 1, "disagree": 0}}, "RPBE against rev-vdW-DF2": {"on_each_member's_sign": {"agree": 2, "disagree": 0}, "on_each_pair's_order": {"agree": 1, "disagree": 0}, "mean_difference": -0.195, "mean_absolute_difference_as_percent_of_the_mean_size": 5.8, "mean_absolute_difference_in_changes_between_members_as_percent_of_their_mean_size": 243.7}, "BEEF-vdW against rev-vdW-DF2": {"on_each_member's_sign": {"agree": 2, "disagree": 0}, "on_each_pair's_order": {"agree": 1, "disagree": 0}, "mean_difference": -0.22, "mean_absolute_difference_as_percent_of_the_mean_size": 7.2, "mean_absolute_difference_in_changes_between_members_as_percent_of_their_mean_size": 300.0}, "r²SCAN+rVV10 against rev-vdW-DF2": {"on_each_member's_sign": {"agree": 2, "disagree": 0}, "on_each_pair's_order": {"agree": 1, "disagree": 0}, "mean_difference": 0.175, "mean_absolute_difference_as_percent_of_the_mean_size": 5.2, "mean_absolute_difference_in_changes_between_members_as_percent_of_their_mean_size": 93.7}}}]}